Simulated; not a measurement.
{"series": "recombinative desorption, as the crystal changes (reaction: H* + H* → H₂(g); face: (001)-2×1; cover of the other sites: H; site: the two atoms of one dimer; strain: strained by −1.5% in its plane)", "what_changes": "the crystal", "about": "These values are gathered from the members' own records, and the series may have further members that aren't given here. A pair of members is compared in the methods that have both. The methods disagree on it if two put it in opposite orders, each by more than any stated margin, and it's otherwise too close to tell if one is within that margin. Signs are counted likewise. A percentage is null where the mean size is within the margin. Agreement between methods doesn't show that they're right.", "quantities": [{"quantity": "the barrier from the lowest earlier minimum on the surface to the saddle, in eV", "methods_and_checks": ["Plane-wave PAW DFT on slabs in the DFT code, with no zero-point terms. A learned potential proposed the structures, r²SCAN+rVV10 converged them, and any other method is a single point on those. This sort of step missed our check against measurements. Against 6 measured barriers to the desorption of H₂ from Si, Ge and diamond, and of HCl and HBr from Ge, with zero-point terms added and the lowest of our mechanisms for each, r²SCAN+rVV10 was off by 0.33 eV on average (15% of their mean size), and too high in 4. On the same structures the error was 0.34 eV (15%) in HSE06-D3(BJ), 0.43 eV (19%) in rev-vdW-DF2, 0.49 eV (21%) in RPBE. Of 8 differences over 0.3 eV between those cases, r²SCAN+rVV10 had the right sign in 8, and was off by 0.63 eV (39%) on average. Most of the references rest on desorption peaks with an assumed prefactor, and are uncertain by about 15%. The largest misses, on diamond, are each for one mechanism. RPBE has no dispersion term, so can put a state that dispersion binds, as it does a large adsorbed molecule, far too high. The methods' agreement is therefore also counted without it. A value “on a cluster” is a hybrid's on the slab, corrected to the named method on a cluster that is cut from it, and so isn't independent of that hybrid's."], "members": [{"member": "Ge, at the two atoms of one dimer (Ge–H and Ge–H)", "r²SCAN+rVV10": 2.19, "HSE06-D3(BJ)": 2.25, "rev-vdW-DF2": 1.88, "RPBE": 1.95, "ωB97M-V on a cluster": 2.57}, {"member": "Si, at the two atoms of one dimer (Si–H and Si–H)", "r²SCAN+rVV10": 2.69, "CCSD(T) on a cluster": 2.94, "HSE06-D3(BJ)": 2.65, "rev-vdW-DF2": 2.52, "RPBE": 2.54, "ωB97M-V": 2.92}], "agreement": {"margin": 0.03, "all methods but RPBE and ωB97M-V on a cluster and CCSD(T) on a cluster": {"on_each_member's_sign": {"agree": 2, "disagree": 0}, "on_each_pair's_order": {"agree": 1, "disagree": 0}}, "all methods": {"on_each_member's_sign": {"agree": 2, "disagree": 0}, "on_each_pair's_order": {"agree": 1, "disagree": 0}}, "HSE06-D3(BJ) against r²SCAN+rVV10": {"on_each_member's_sign": {"agree": 2, "disagree": 0}, "on_each_pair's_order": {"agree": 1, "disagree": 0}, "mean_difference": 0.01, "mean_absolute_difference_as_percent_of_the_mean_size": 2.0, "mean_absolute_difference_in_changes_between_members_as_percent_of_their_mean_size": 20.0}, "rev-vdW-DF2 against r²SCAN+rVV10": {"on_each_member's_sign": {"agree": 2, "disagree": 0}, "on_each_pair's_order": {"agree": 1, "disagree": 0}, "mean_difference": -0.24, "mean_absolute_difference_as_percent_of_the_mean_size": 9.8, "mean_absolute_difference_in_changes_between_members_as_percent_of_their_mean_size": 28.0}, "RPBE against r²SCAN+rVV10": {"on_each_member's_sign": {"agree": 2, "disagree": 0}, "on_each_pair's_order": {"agree": 1, "disagree": 0}, "mean_difference": -0.195, "mean_absolute_difference_as_percent_of_the_mean_size": 8.0, "mean_absolute_difference_in_changes_between_members_as_percent_of_their_mean_size": 18.0}}}, {"quantity": "the largest rise on the whole way from the reactants to the products, any desorption included, in eV", "methods_and_checks": ["Plane-wave PAW DFT on slabs in the DFT code, with no zero-point terms. A learned potential proposed the structures, r²SCAN+rVV10 converged them, and any other method is a single point on those. This sort of step missed our check against measurements. Against 6 measured barriers to the desorption of H₂ from Si, Ge and diamond, and of HCl and HBr from Ge, with zero-point terms added and the lowest of our mechanisms for each, r²SCAN+rVV10 was off by 0.33 eV on average (15% of their mean size), and too high in 4. On the same structures the error was 0.34 eV (15%) in HSE06-D3(BJ), 0.43 eV (19%) in rev-vdW-DF2, 0.49 eV (21%) in RPBE. Of 8 differences over 0.3 eV between those cases, r²SCAN+rVV10 had the right sign in 8, and was off by 0.63 eV (39%) on average. Most of the references rest on desorption peaks with an assumed prefactor, and are uncertain by about 15%. The largest misses, on diamond, are each for one mechanism. RPBE has no dispersion term, so can put a state that dispersion binds, as it does a large adsorbed molecule, far too high. The methods' agreement is therefore also counted without it. A value “on a cluster” is a hybrid's on the slab, corrected to the named method on a cluster that is cut from it, and so isn't independent of that hybrid's."], "members": [{"member": "Ge, at the two atoms of one dimer (Ge–H and Ge–H)", "r²SCAN+rVV10": 2.19, "HSE06-D3(BJ)": 2.25, "rev-vdW-DF2": 1.88, "RPBE": 1.95, "ωB97M-V on a cluster": 2.57}, {"member": "Si, at the two atoms of one dimer (Si–H and Si–H)", "r²SCAN+rVV10": 2.69, "CCSD(T) on a cluster": 2.94, "HSE06-D3(BJ)": 2.65, "rev-vdW-DF2": 2.52, "RPBE": 2.54, "ωB97M-V": 2.92}], "agreement": {"margin": 0.03, "all methods but RPBE and ωB97M-V on a cluster and CCSD(T) on a cluster": {"on_each_member's_sign": {"agree": 2, "disagree": 0}, "on_each_pair's_order": {"agree": 1, "disagree": 0}}, "all methods": {"on_each_member's_sign": {"agree": 2, "disagree": 0}, "on_each_pair's_order": {"agree": 1, "disagree": 0}}, "HSE06-D3(BJ) against r²SCAN+rVV10": {"on_each_member's_sign": {"agree": 2, "disagree": 0}, "on_each_pair's_order": {"agree": 1, "disagree": 0}, "mean_difference": 0.01, "mean_absolute_difference_as_percent_of_the_mean_size": 2.0, "mean_absolute_difference_in_changes_between_members_as_percent_of_their_mean_size": 20.0}, "rev-vdW-DF2 against r²SCAN+rVV10": {"on_each_member's_sign": {"agree": 2, "disagree": 0}, "on_each_pair's_order": {"agree": 1, "disagree": 0}, "mean_difference": -0.24, "mean_absolute_difference_as_percent_of_the_mean_size": 9.8, "mean_absolute_difference_in_changes_between_members_as_percent_of_their_mean_size": 28.0}, "RPBE against r²SCAN+rVV10": {"on_each_member's_sign": {"agree": 2, "disagree": 0}, "on_each_pair's_order": {"agree": 1, "disagree": 0}, "mean_difference": -0.195, "mean_absolute_difference_as_percent_of_the_mean_size": 8.0, "mean_absolute_difference_in_changes_between_members_as_percent_of_their_mean_size": 18.0}}}, {"quantity": "the reaction energy, in eV", "methods_and_checks": ["Plane-wave PAW DFT on slabs in the DFT code, with no zero-point terms. A learned potential proposed the structures, r²SCAN+rVV10 converged them, and any other method is a single point on those. This sort of step missed our check against measurements. Against 6 measured barriers to the desorption of H₂ from Si, Ge and diamond, and of HCl and HBr from Ge, with zero-point terms added and the lowest of our mechanisms for each, r²SCAN+rVV10 was off by 0.33 eV on average (15% of their mean size), and too high in 4. On the same structures the error was 0.34 eV (15%) in HSE06-D3(BJ), 0.43 eV (19%) in rev-vdW-DF2, 0.49 eV (21%) in RPBE. Of 8 differences over 0.3 eV between those cases, r²SCAN+rVV10 had the right sign in 8, and was off by 0.63 eV (39%) on average. Most of the references rest on desorption peaks with an assumed prefactor, and are uncertain by about 15%. The largest misses, on diamond, are each for one mechanism. RPBE has no dispersion term, so can put a state that dispersion binds, as it does a large adsorbed molecule, far too high. The methods' agreement is therefore also counted without it. A value “on a cluster” is a hybrid's on the slab, corrected to the named method on a cluster that is cut from it, and so isn't independent of that hybrid's."], "members": [{"member": "Ge, at the two atoms of one dimer (Ge–H and Ge–H)", "r²SCAN+rVV10": 1.4, "HSE06-D3(BJ)": 1.4, "rev-vdW-DF2": 0.96, "RPBE": 0.84, "ωB97M-V on a cluster": 1.5}, {"member": "Si, at the two atoms of one dimer (Si–H and Si–H)", "r²SCAN+rVV10": 2.22, "CCSD(T) on a cluster": 2.28, "HSE06-D3(BJ)": 2.2, "rev-vdW-DF2": 1.96, "RPBE": 1.83, "ωB97M-V": 2.37}], "agreement": {"margin": 0.03, "all methods but RPBE and ωB97M-V on a cluster and CCSD(T) on a cluster": {"on_each_member's_sign": {"agree": 2, "disagree": 0}, "on_each_pair's_order": {"agree": 1, "disagree": 0}}, "all methods": {"on_each_member's_sign": {"agree": 2, "disagree": 0}, "on_each_pair's_order": {"agree": 1, "disagree": 0}}, "HSE06-D3(BJ) against r²SCAN+rVV10": {"on_each_member's_sign": {"agree": 2, "disagree": 0}, "on_each_pair's_order": {"agree": 1, "disagree": 0}, "mean_difference": -0.01, "mean_absolute_difference_as_percent_of_the_mean_size": 0.6, "mean_absolute_difference_in_changes_between_members_as_percent_of_their_mean_size": 2.4}, "rev-vdW-DF2 against r²SCAN+rVV10": {"on_each_member's_sign": {"agree": 2, "disagree": 0}, "on_each_pair's_order": {"agree": 1, "disagree": 0}, "mean_difference": -0.35, "mean_absolute_difference_as_percent_of_the_mean_size": 19.3, "mean_absolute_difference_in_changes_between_members_as_percent_of_their_mean_size": 22.0}, "RPBE against r²SCAN+rVV10": {"on_each_member's_sign": {"agree": 2, "disagree": 0}, "on_each_pair's_order": {"agree": 1, "disagree": 0}, "mean_difference": -0.475, "mean_absolute_difference_as_percent_of_the_mean_size": 26.2, "mean_absolute_difference_in_changes_between_members_as_percent_of_their_mean_size": 20.7}}}]}